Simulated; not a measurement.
{"formula": "Sc2Zn16Sn", "space_group": "R3m", "property": "Bader charges", "method": {"name": "r²SCAN, with Bader's analysis of the density", "program": "our DFT code", "known_error": "In our tests on over 100 crystals, our DFT code's and VASP's mean charges of an element differed by 0.01 e in the median, and by about 0.3 e at most, in perchlorates, where our DFT code's match a calculation with all the electrons."}, "notes": ["Sites are numbered by element in the order of the structure's list, and are given only where an element's atoms differ by 0.05 e or more.", "A Bader charge is not an oxidation state: in a salt it's usually smaller, and in an alloy it also counts how the atoms share the space.", "Our own script averages the atoms' charges, and gives any maximum of the density on a bond between two like atoms of a non-metal or metalloid to those atoms.", "Electrons between the atoms, as in an electride, count as an atom's unless the density has a maximum there.", "The values leave out spin–orbit coupling.", "The remaining notes are on the crystal's structure and ground state.", "r²SCAN puts grey tin, the reference for Sn, about 0.1 eV per atom too far below white tin, the metal (against the real difference in Mehl et al., arXiv:2010.07168). So a metal's formation energy can be about 0.1 eV too high for each Sn atom, as our fit to measured intermetallics also finds, with a wide scatter. That changes its energy above the hull only where elemental Sn is a competing phase."], "structure": {"cell": {"a": 8.926, "c": 12.798}, "sites": [["Sc", "3a", 0, 0, 0], ["Sc", "3a", 0, 0, 0.324], ["Zn", "3a", 0, 0, 0.5531], ["Zn", "9b", 0.1593, 0.8407, 0.4914], ["Zn", "9b", 0.1631, 0.8369, 0.1503], ["Zn", "9b", 0.1791, 0.8209, 0.8342], ["Zn", "18c", 0.0012, 0.3189, 0.6582], ["Sn", "3a", 0, 0, 0.7608]], "relaxed_in": "r²SCAN", "starting_structure": "a calculated one from the Alexandria database"}, "values": {"mean_charges_e": {"Sc": 1.52, "Zn": -0.17, "Sn": -0.35}, "charges_of_unlike_sites_e": {"Zn1": -0.08, "Zn2": -0.13, "Zn3": -0.19, "Zn4": -0.19, "Zn5": -0.18}, "mean_basin_volumes_Å3": {"Sc": 12.9, "Zn": 15.3, "Sn": 23.5}}, "ground_state": {"method": "r²SCAN", "program": "our DFT code", "energy_above_hull_meV_per_atom": 28, "magnetic_order": "none"}, "run_times": {"this_property": ["Our DFT code, r²SCAN single point with Bader charges (19 atoms, 400 k-points): 74 s on 16 vCPUs (Intel Xeon)."]}}